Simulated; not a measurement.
{"formula": "MgNi14Cu", "space_group": "Amm2", "property": "plasma frequency and Fermi velocity", "method": {"name": "r²SCAN", "program": "The DFT code and BoltzTraP2 26.3.1", "known_error": "In our tests on 28 metals, its plasma frequencies missed the measured ones by 13% in the median and were mostly too high, most of all in the magnets Fe and FeSn, at 1.7 and 2.6 times the measured."}, "notes": ["BoltzTraP2 interpolated the bands from 3848 irreducible k-points. The sums over the Fermi surface are at 300 K, without spin–orbit coupling. The plasma frequency is Drude's, unscreened. All electrons are taken to have one mean free path λ, which isn't calculated. Correlations that make electrons heavier are left out.", "These are the figures of the magnetic order that is given, and can change much with that order.", "The remaining notes are on the crystal's structure and ground state.", "r²SCAN can give a metal moments that are too large, or that the real one lacks, and can choose the wrong order."], "structure": {"cell": {"a": 8.152, "b": 4.957, "c": 8.608}, "sites": [["Mg", "2a", 0, 0, 0], ["Ni", "2b", 0.5, 0, 0.1681], ["Ni", "2b", 0.5, 0, 0.6674], ["Ni", "4c", 0.248, 0, 0.3326], ["Ni", "4c", 0.2542, 0, 0.8311], ["Ni", "4d", 0, 0.2502, 0.7494], ["Ni", "4e", 0.5, 0.2489, 0.4161], ["Ni", "8f", 0.2565, 0.2481, 0.5843], ["Cu", "2a", 0, 0, 0.5015]], "relaxed_in": "r²SCAN", "starting_structure": "a calculated one from the Alexandria database"}, "values": {"plasma_frequency_eV": 5.21, "rms_fermi_velocity_1e5_m_per_s": 3.35, "resistivity_times_mean_free_path_1e-16_ohm_m2": 8.19, "lowest_plasma_frequency_eV": 4.84, "highest_plasma_frequency_eV": 5.54, "resistivity_times_mean_free_path_along_best_axis_1e-16_ohm_m2": 6.92, "resistivity_times_mean_free_path_along_worst_axis_1e-16_ohm_m2": 9.58, "spin_polarisation_of_current_percent": 56}, "ground_state": {"method": "r²SCAN", "program": "dft", "energy_above_hull_meV_per_atom": 59, "magnetic_order": "ferromagnetic"}, "notes_on_the_results": {"notes": ["The plasma frequency is 5.54 eV along b, 5.22 along c and 4.84 along a, with a root mean square of 5.21.", "The resistivity times λ is 6.92 × 10⁻¹⁶ Ω m² along b, 8.52 along c and 9.58 along a, with a harmonic mean of 8.19.", "The mean plasma frequency is 4.59 eV for the majority spin and 2.46 eV for the minority spin, which add in squares. In these sums the two spins have 0.16 and 0.84 states per eV and atom, with root-mean-square velocities of 7.34 and 1.73 × 10⁵ m/s. With one relaxation time, the current's spin polarisation is 56%, in favour of the majority spin."]}, "run_times": {"this_property": ["r²SCAN single point with band energies, 34 runs (16 atoms, 1,296 k-points, spin-polarised): from 1.9 min (bands at 160 k-points) to 6.1 min (bands at 257 k-points) on 16 vCPUs, summing to 2.4 h.", "BoltzTraP2, band interpolation and Boltzmann transport, 4 runs (16 atoms): from 24 s (30 bands, 90 irreducible k-points) to 41 s (31 bands, 1,379 irreducible k-points) on 4 vCPUs, summing to 2.1 min.", "BoltzTraP2, band interpolation and Boltzmann transport (16 atoms, 31 bands, 3,848 irreducible k-points): 82 s on 32 vCPUs (Intel Xeon).", "Together these used 39 vCPU-hours."]}}